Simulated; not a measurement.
{"material": "A free film of monoclinic (P2₁/c) ZrO2 with (-101) faces, 8 layers of cations thick, in a 2×1 cell, at its crystal's own lattice, bare", "series": ["A free film of monoclinic (P2₁/c) ZrO2 with (-101) faces, 8 layers of cations thick, at its crystal's own lattice, bare. What changes is the cell, in which a larger one allows more reconstructions.", "A free film of a compound in the phase monoclinic (P2₁/c) with (-101) faces, 8 layers of cations thick, in a 2×1 cell, at its crystal's own lattice, bare. What changes is the compound."], "method": "Plane-wave PAW DFT in VASP 6.6.1, with static nuclei and a 600 eV cutoff, on a neutral periodic film of Zr32O64 with 14 Å of vacuum and a dipole correction. It was cut from the crystal's r²SCAN+rVV10 structure (indexed on a cell of 5.130, 5.234 and 5.291 Å at 90.0°, 99.1° and 90.0°), with a face of 10.467 × 6.760 Å at 90.0°. Energies are on a 1×1 k-mesh that is shifted off Γ. Levels are on a 1×2 one with Γ, which can miss a band's edge, and so are HSE06's energies, as differences from r²SCAN+rVV10's. One-shot HSE06 is HSE06's energy and levels on r²SCAN+rVV10's orbitals, without self-consistency. There is no vibrational energy, substrate or electrode. The learned potential PET-MAD, with an electrostatic term of ours, relaxed 606 arrangements of a face on 2 cuts of the crystal, with the inside held, and then 26 whole films. It also relaxed 6 starts made from the forms that like films take at another thickness or strain, in a smaller cell or in a like compound. With steps from PET-MAD, r²SCAN+rVV10 relaxed 4 structures, and this is the lowest that keeps the phase. The others ended +0.00, +0.24 and +0.25 eV from it. No larger cell was searched, and no other phase unless this film or a like one fell into it. Every atom was free, with no symmetry. The other functionals' values are single points on that structure and on its crystal's. By our own marks, a film keeps its phase if at most a twentieth of its middle layers' bonds break, as few are new, and as vectors they lie within 0.42 Å of the crystal's on average. A bond that moves by over 1.2 Å counts as broken.", "known_errors": ["r²SCAN+rVV10's bare surface energies, as means over Wulff shapes, against 17 measured on oxides, nearly all by calorimetry on powders: 28% off on average (our mark is 25%), and 7 are too large in size; the changes between them are 79% off (mark 50%), and 37 of 49 go the right way. This missed our marks. The measurements disagree too: monoclinic ZrO2 has 3.45 J/m² by its heat of solution (Radha et al., 2009), and 1.93 by that of adsorbing water (Drazin and Castro, 2015).", "r²SCAN+rVV10's shifts of the outer atoms, against 18 from diffraction on TiO2, Al2O3, MgO and ZnO: 64% off on average (our mark is 40%), and 12 are too large in size; 16 of 18 have the right sign. This missed our marks.", "The crystals' ionisation energies in HSE06, one-shot or self-consistent, against 9 from photoemission on oxides and GaN: 7% off on average (our mark is 10%), and 3 are too large in size; the changes between them are 71% off (mark 50%), and 24 of 27 go the right way. This missed our marks.", "A search with twice the effort, from another seed, found a lower form, by over 0.02 J/m², in 0 of 40 bare films that keep their phase. The largest gain was 0.00 J/m², or 0% of their mean surface energy.", "The records give the forms so found, but a film with no such start may have missed as much.", "In PBEsol, Quantum ESPRESSO's energies for each area differ from VASP's by 1.1% on average, in 82 of our bare films.", "On average over the 319 of our bare ZrO2 films that had both, one-shot HSE06 differs from self-consistent HSE06 by 0.2% in the energy for each area, +0.05 eV (+0.6%) in the ionisation energy and +0.12 eV (+2.4%) in the gap."], "doubts": ["It was cut through a plane of cations, which left at least one face grooved or stepped, with its outer plane only partly filled. Its layers here are equal groups of cations in order of their heights as cut, and one may span two planes."], "thickness_at_the_crystal's_density_nm": 1.59, "r²SCAN+rVV10_phase": "Of the 152 bonds that its middle has as cut, it has broken 0, and it has made 0 new. As vectors they lie 0.10 Å from the crystal's. The coordination there is 6.8. So it keeps its phase.", "energies": {"about": "The film's energy over that of its crystal, for the area of its two faces, so it's their mean.", "surface_energy_J_per_m2": {"r²SCAN+rVV10": 1.626, "r²SCAN": 1.402, "PBEsol": 1.298, "LDA": 1.508, "one-shot HSE06": 1.29, "spread_as_percent_of_the_main_value": 21}, "the_compound's_usual_phase": "monoclinic (P2₁/c)", "the_film's_energy_over_that_phase's_crystal_meV_per_cation": {"r²SCAN+rVV10": 448.7, "r²SCAN": 387.0, "PBEsol": 358.3, "LDA": 416.4, "one-shot HSE06": 356.0}}, "r²SCAN+rVV10_stress": {"about": "The film's stress beyond its crystal's, as the mean of its two faces. It's positive where a face would shrink, and x is along the cell's first axis.", "surface_stress_N_per_m": {"xx": -1.37, "yy": 2.35, "xy": 0.01}}, "levels_eV": {"the_top's_vacuum_over_the_bottom's": {"r²SCAN+rVV10": 0.0, "r²SCAN": 0.0, "PBEsol": 0.0, "LDA": 0.0}, "about_the_edges": "Against the vacuum beside each face. The film's own edges are its last filled and first empty levels, wherever in the film they lie. The crystal's edges are those of the bulk, placed by the mean potential at the middle layers' cations, so they leave out surface states and confinement.", "the_film's_own_edges": {"r²SCAN+rVV10": {"top": {"ionisation_energy": 6.68, "electron_affinity": 2.45}, "bottom": {"ionisation_energy": 6.68, "electron_affinity": 2.45}, "gap": 4.23}, "one-shot HSE06": {"top": {"ionisation_energy": 7.41, "electron_affinity": 2.0}, "bottom": {"ionisation_energy": 7.42, "electron_affinity": 2.0}, "gap": 5.41}}, "the_crystal's_edges": {"r²SCAN+rVV10": {"top": {"ionisation_energy": 6.69, "electron_affinity": 2.55}, "bottom": {"ionisation_energy": 6.69, "electron_affinity": 2.55}, "gap": 4.14}, "one-shot HSE06": {"top": {"ionisation_energy": 7.42, "electron_affinity": 2.11}, "bottom": {"ionisation_energy": 7.43, "electron_affinity": 2.11}, "gap": 5.31}}}, "r²SCAN+rVV10_structure": {"about": "Coordinations are Hoppe's effective ones, with their weighted bond lengths. An anion's charge is Bader's, with its hydrogens'. A face's anions are those down to 1.2 Å under its outer layer of cations.", "space_group_within_0.05_A": "P-1", "its_cut_leaves_two_like_faces": true, "the_crystal": {"coordination": 6.7, "bond_A": 2.143, "bader_charge_e": 2.67, "anions": ["8 O on 3 cations at 2.10 Å, -1.31 e", "8 O on 4 cations at 2.21 Å, -1.36 e"]}, "layers_of_cations_from_the_top": {"coordination": [5.1, 6.3, 6.9, 6.8, 6.8, 6.9, 6.3, 5.1], "bond_A": [2.072, 2.13, 2.15, 2.146, 2.146, 2.15, 2.13, 2.073], "bader_charge_e": [2.6, 2.64, 2.68, 2.67, 2.67, 2.68, 2.65, 2.6]}, "each_face's_anions_and_any_foreign_ones_inside": {"top": ["2 O on 2 cations at 1.99 Å, -1.26 e", "6 O on 3 cations at 2.15 Å, -1.32 e", "2 O on 4 cations at 2.19 Å, -1.35 e"], "bottom": ["2 O on 2 cations at 1.99 Å, -1.26 e", "6 O on 3 cations at 2.15 Å, -1.32 e", "2 O on 4 cations at 2.19 Å, -1.35 e"]}, "cell_A": [[10.467, 0.0, 0.0], [0.0, 6.76, 0.0], [0.0, 0.0, 31.2]], "fractional_positions": {"O": "0.2333 0.5790 0.7753; 0.3779 0.1212 0.7533; 0.1309 0.0791 0.7483; 0.4484 0.7934 0.7246; 0.9462 0.8203 0.7194; 0.3760 0.3938 0.6943; 0.8935 0.3829 0.6927; 0.2021 0.7333 0.6923; 0.6138 0.3390 0.6875; 0.1298 0.3392 0.6870; 0.5882 0.8953 0.6642; 0.8179 0.0640 0.6594; 0.3327 0.0661 0.6587; 0.0544 0.9416 0.6464; 0.8699 0.6493 0.6312; 0.3758 0.6476 0.6304; 0.6317 0.5831 0.6219; 0.1285 0.5792 0.6192; 0.6685 0.1623 0.5981; 0.4267 0.3254 0.5949; 0.9207 0.3217 0.5945; 0.1823 0.1679 0.5939; 0.3790 0.9068 0.5688; 0.8772 0.9058 0.5672; 0.1202 0.8390 0.5591; 0.6204 0.8397 0.5585; 0.0742 0.4205 0.5324; 0.3259 0.5799 0.5316; 0.5769 0.4205 0.5315; 0.8258 0.5807 0.5298; 0.3699 0.1646 0.5047; 0.8713 0.1641 0.5043; 0.1281 0.0961 0.4958; 0.6295 0.0956 0.4953; 0.1737 0.6796 0.4703; 0.4226 0.8397 0.4685; 0.6736 0.6804 0.4684; 0.9252 0.8398 0.4676; 0.3791 0.4206 0.4415; 0.8794 0.4213 0.4409; 0.1222 0.3544 0.4328; 0.6204 0.3535 0.4313; 0.8173 0.0926 0.4061; 0.0789 0.9387 0.4055; 0.5728 0.9350 0.4051; 0.3310 0.0980 0.4019; 0.8710 0.6815 0.3808; 0.3678 0.6773 0.3782; 0.6237 0.6128 0.3696; 0.1297 0.6112 0.3688; 0.9451 0.3192 0.3535; 0.6670 0.1946 0.3413; 0.1816 0.1965 0.3406; 0.4114 0.3652 0.3358; 0.8698 0.9216 0.3130; 0.3858 0.9215 0.3125; 0.7975 0.5278 0.3077; 0.1061 0.8779 0.3073; 0.6236 0.8668 0.3058; 0.0533 0.4407 0.2806; 0.5511 0.4671 0.2754; 0.8687 0.1815 0.2517; 0.6217 0.1393 0.2467; 0.7662 0.6815 0.2247", "Zr": "0.2635 0.8381 0.7457; 0.2419 0.3296 0.7414; 0.4851 0.1037 0.6970; 0.9840 0.0934 0.6953; 0.0122 0.6253 0.6791; 0.5134 0.6074 0.6775; 0.7707 0.3524 0.6393; 0.2671 0.3618 0.6334; 0.2274 0.8705 0.6202; 0.7309 0.8746 0.6177; 0.9778 0.6131 0.5710; 0.4822 0.6136 0.5702; 0.0192 0.1298 0.5561; 0.5205 0.1307 0.5550; 0.2678 0.8745 0.5098; 0.7708 0.8730 0.5078; 0.2286 0.3871 0.4923; 0.7316 0.3856 0.4902; 0.4790 0.1295 0.4451; 0.9802 0.1303 0.4440; 0.5173 0.6468 0.4298; 0.0218 0.6473 0.4290; 0.2686 0.3856 0.3824; 0.7722 0.3901 0.3799; 0.7325 0.8987 0.3666; 0.2289 0.9078 0.3607; 0.4861 0.6531 0.3226; 0.9873 0.6358 0.3209; 0.0156 0.1676 0.3047; 0.5145 0.1570 0.3030; 0.7578 0.9308 0.2586; 0.7360 0.4225 0.2543"}}, "run_times": ["a crystal's r²SCAN+rVV10 relaxation in VASP, with steps from PET-MAD (12 atoms): 274 s on 16 vCPUs (AMD EPYC).", "a search of the faces with the learned potential PET-MAD, 5 runs (48 to 96 atoms): 136 to 619 s each on 16 vCPUs (AMD EPYC, Intel Xeon).", "a film's r²SCAN+rVV10 relaxation in VASP, with steps from PET-MAD, 5 runs (48 to 96 atoms): 832 to 2,096 s each on 16 vCPUs (AMD EPYC, Intel Xeon).", "relaxations with the learned potential PET-MAD, 4 runs (48 to 96 atoms): 38 to 55 s each on 8 vCPUs (AMD EPYC, Intel Xeon).", "a film's single points in VASP, in r²SCAN+rVV10, r²SCAN, PBEsol and the LDA, with Bader's charges by critic2 (96 atoms): 2,466 s on 16 vCPUs (Intel Xeon).", "a film's one-shot HSE06 single point in VASP, after one in r²SCAN+rVV10 (96 atoms): 1,490 s on 32 vCPUs (Intel Xeon).", "a crystal's single points in VASP, in r²SCAN+rVV10, r²SCAN, PBEsol and the LDA, with Bader's charges by critic2 (24 atoms): 332 s on 8 vCPUs (AMD EPYC).", "a crystal's one-shot HSE06 single point in VASP, after one in r²SCAN+rVV10 (24 atoms): 206 s on 16 vCPUs (AMD EPYC).", "a crystal's single points in VASP, in r²SCAN+rVV10, r²SCAN, PBEsol and the LDA, with Bader's charges by critic2 (12 atoms): 179 s on 16 vCPUs (AMD EPYC).", "a crystal's one-shot HSE06 single point in VASP, after one in r²SCAN+rVV10 (12 atoms): 197 s on 8 vCPUs (AMD EPYC)."]}